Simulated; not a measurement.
{"formula": "Rh3Pt5", "space_group": "P4/mmm", "property": "relaxed structure and formation energy", "method": {"name": "r²SCAN", "program": "dft", "known_error": "On alloys and other crystals with few anions or none in our tests, it missed measured formation enthalpies by 0.05 eV per atom and volumes by 1.5% on average. Its competing phases and elements may have used any of our builds. Put on one zero, their energies agreed within 0.13 meV per atom in nine of ten, but about one magnetic run in fifty ended in another state."}, "notes": ["A learned potential took the relaxation's first steps, and DFT finished it. No distortion of lower symmetry was looked for, except any that an order of spins or orbitals brings, so the crystal may be unstable against one.", "The values with spin–orbit coupling rest on a further run, with no atom moved and the spins started along c. All the others leave it out.", "The hull is built from a list of measured and predicted phases of these elements, in the same method. Most of those were relaxed by a learned potential and then loosely by DFT, which in a few left the potential's cell as it was.", "In our tests the cohesive energies of 22 transition metals missed by 0.4 eV per atom on average, and a compound carries its elements' errors in proportion.", "The states at the Fermi level are averaged over about 0.1 eV.", "A label such as Rh1 counts that element's sites, in the structure's order.", "The formation energy is relative to fcc Rh and fcc Pt.", "The magnetic orders were compared without spin–orbit coupling, which is strong on Rh, and can change which is lowest.", "r²SCAN can give a metal moments that are too large, or that the real one lacks, and can choose the wrong order."], "caution": "Some of these results are doubtful; see the notes after them.", "structure": {"cell": {"a": 2.747, "c": 15.691}, "sites": [["Rh", "1a", 0, 0, 0], ["Rh", "2h", 0.5, 0.5, 0.3768], ["Pt", "1b", 0, 0, 0.5], ["Pt", "2g", 0, 0, 0.2541], ["Pt", "2h", 0.5, 0.5, 0.123]], "relaxed_in": "r²SCAN", "before_relaxation": {"source": "a calculated one from the Alexandria database", "space_group": "P4/mmm", "cell": {"a": 2.768, "c": 15.764}, "sites": [["Rh", "1a", 0, 0, 0], ["Rh", "2h", 0.5, 0.5, 0.377], ["Pt", "1b", 0, 0, 0.5], ["Pt", "2g", 0, 0, 0.2531], ["Pt", "2h", 0.5, 0.5, 0.1231]]}}, "values": {"formation_energy_eV_per_atom": -0.025, "energy_above_hull_meV_per_atom": 4, "cohesive_energy_eV_per_atom": 5.62, "band_gap_eV": 0.0, "states_at_fermi_level_per_eV_per_atom": 1.24, "unenhanced_sommerfeld_coefficient_mJ_per_K2_per_mol_of_atoms": 2.93, "density_g_per_cm3": 18.01, "volume_Å3_per_atom": 14.8, "magnetic_order": "ferrimagnetic", "kind_of_order_is_decided_in_this_method": false, "net_moment_μB_per_formula_unit": 1.93, "formation_energy_with_spin_orbit_eV_per_atom": -0.024, "band_gap_with_spin_orbit_eV": 0.0, "states_at_fermi_level_with_spin_orbit_per_eV_per_atom": 1.32, "dimensions_of_bonding": 3, "is_polar": false, "nearest_neighbours_Å": {"Rh–Pt": 2.74}, "neighbours": {"Rh1": "8 Pt at 2.74 Å and 4 Rh at 2.75 Å [cuboctahedron]", "Rh2": "8 Pt at 2.74 Å and 4 Rh at 2.75 Å [cuboctahedron]", "Pt1": "8 Rh at 2.74 Å and 4 Pt at 2.75 Å [cuboctahedron]", "Pt2": "4 Rh at 2.74 Å and 8 Pt (4 at 2.75 and 4 at 2.83 Å) [cuboctahedron]", "Pt3": "4 Rh at 2.74 Å and 8 Pt (4 at 2.75 and 4 at 2.83 Å) [cuboctahedron]"}, "lowest_mixture_of_other_formulas": [{"formula": "RhPt2", "space_group": "Immm", "share_of_atoms": 0.75, "formation_energy_eV_per_atom": -0.028, "structure_is_from": "Alexandria"}, {"formula": "RhPt", "space_group": "I4_1/amd", "share_of_atoms": 0.25, "formation_energy_eV_per_atom": -0.029, "structure_is_from": "Alexandria"}], "energy_above_that_mixture_meV_per_atom": 4}, "notes_on_the_results": {"notes": ["Another structure of this formula, one from Alexandria in space group I-4m2, lies 3 meV per atom above the crystal, which counts as a tie, and has nearly the same volume.", "The magnetic order is undecided, since the lowest states are too close to rank with confidence."]}, "run_times": {"relaxation_and_ground_state": ["The learned potential PET-MAD, first guess at the structure, which DFT may not use (8 atoms): 10 s on 4 vCPUs (AMD EPYC).", "r²SCAN single point, 76 runs: from 8 s (8 atoms, 324 k-points, light settings) to 1.8 min (16 atoms, 196 k-points, spin-polarised, light settings) on 4 vCPUs, summing to 35 min.", "r²SCAN single point, 7 runs (16 atoms, spin-polarised, light settings): from 8 s (196 k-points) to 22 s (200 k-points) on 16 vCPUs (AMD EPYC), summing to 97 s.", "r²SCAN relaxation, 2 runs (8 atoms, 392 k-points, spin-polarised): 14 s (6 steps) and 17 s (5 steps) on 16 vCPUs (AMD EPYC).", "r²SCAN single point with band energies (8 atoms, 784 k-points, bands at 198 k-points, spin-polarised): 31 s on 16 vCPUs (AMD EPYC).", "r²SCAN single point with density of states (8 atoms, 162 k-points, 1,296-point k-mesh for the density of states, spin-polarised): 22 s on 16 vCPUs (AMD EPYC).", "r²SCAN+SOC single point with density of states (8 atoms, 162 k-points, 1,296-point k-mesh for the density of states): 26 s on 16 vCPUs (AMD EPYC).", "Together these used 3.3 vCPU-hours."]}}